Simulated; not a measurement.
{"formula": "KAg2Cd2F7", "space_group": "Imm2", "property": "relaxed structure and formation energy", "method": {"name": "r²SCAN", "program": "dft", "known_error": "On oxides and halides in our tests, it missed measured formation enthalpies by 0.07 eV per atom and volumes by 1% on average. Its competing phases and elements may have used any of our builds. Put on one zero, their energies agreed within 0.13 meV per atom in nine of ten, but about one magnetic run in fifty ended in another state."}, "notes": ["A learned potential took the relaxation's first steps, and DFT finished it. No distortion of lower symmetry was looked for, except any that an order of spins or orbitals brings, so the crystal may be unstable against one.", "The hull is built from a list of measured and predicted phases of these elements, in the same method. Most of those were relaxed by a learned potential and then loosely by DFT, which in a few left the potential's cell as it was.", "In our tests the cohesive energies of 22 transition metals missed by 0.4 eV per atom on average, and a compound carries its elements' errors in proportion.", "A label such as F1 counts that element's sites, in the structure's order.", "The formation energy is relative to bcc K, fcc Ag, hcp Cd and F₂ molecules.", "Our list of phases has no other structure of this formula, so none was compared.", "r²SCAN puts Cu's and Ag's filled d levels too high, so such a compound's gap is typically 1 to 2 eV too narrow, and can close."], "values": {"formation_energy_eV_per_atom": -2.062, "energy_above_hull_meV_per_atom": 76, "cohesive_energy_eV_per_atom": 3.3, "band_gap_eV": 1.19, "gap_is_direct": false, "least_direct_gap_eV": 2.16, "density_g_per_cm3": 5.02, "volume_Å3_per_atom": 16.88, "magnetic_order": "none", "dimensions_of_bonding": 3, "is_polar": true, "nearest_neighbours_Å": {"Cd–F": 2.17, "Ag–F": 2.31, "K–F": 2.88}, "neighbours": {"K": "12 F at 2.88 to 3.49 Å [KF₁₂ cuboctahedron]", "Ag": "5 F (2 at 2.31, 2 at 2.44 and 1 at 2.45 Å) [AgF₅ trigonal bipyramid]", "Cd": "6 F at 2.17 to 2.32 Å [CdF₆ octahedron, angles 84 to 95°]", "F1": "2 Cd at 2.17 Å (168° apart) and 4 K (2 at 2.88 and 2 at 3.49 Å)", "F2": "2 Cd at 2.18 Å (177° apart) and 2 K at 2.95 and 3.30 Å", "F3": "1 Cd at 2.27 Å and 4 Ag (2 at 2.31 and 2 at 2.44 Å)", "F4": "2 Cd at 2.28 and 2.32 Å, 1 Ag at 2.45 Å and 2 K at 3.06 Å"}, "shortest_distances_of_other_pairs_Å": {"Ag–Ag": 3.31, "Ag–Cd": 3.34, "K–Cd": 3.71}, "lowest_mixture_of_other_formulas": [{"formula": "KCdF3", "space_group": "Pnma", "share_of_atoms": 0.417, "formation_energy_eV_per_atom": -2.707, "structure_is_from": "the Materials Project"}, {"formula": "AgF", "space_group": "P6_3/mmc", "share_of_atoms": 0.333, "formation_energy_eV_per_atom": -1.159, "structure_is_from": "our own calculations"}, {"formula": "CdF2", "space_group": "Fm-3m", "share_of_atoms": 0.25, "formation_energy_eV_per_atom": -2.495, "structure_is_from": "the Materials Project"}], "energy_above_that_mixture_meV_per_atom": 76}, "structure": {"cell": {"a": 4.351, "b": 20.219, "c": 4.603}, "sites": [["K", "2a", 0, 0, 0], ["Ag", "4d", 0, 0.2735, 0.4551], ["Cd", "4d", 0, 0.3932, 0.9559], ["F", "2b", 0, 0.5, 0.9085], ["F", "4d", 0, 0.1044, 0.4477], ["F", "4d", 0, 0.2811, 0.955], ["F", "4d", 0, 0.3945, 0.4513]], "relaxed_in": "r²SCAN", "before_relaxation": {"source": "a calculated one from the Alexandria database", "space_group": "Imm2", "cell": {"a": 4.423, "b": 20.876, "c": 4.677}, "sites": [["K", "2a", 0, 0, 0], ["Ag", "4d", 0, 0.2738, 0.448], ["Cd", "4d", 0, 0.395, 0.9512], ["F", "2b", 0, 0.5, 0.8807], ["F", "4d", 0, 0.0984, 0.4508], ["F", "4d", 0, 0.284, 0.9477], ["F", "4d", 0, 0.3916, 0.4458]]}}, "notes_on_the_results": {"notes": ["Through its 5 F, Ag shares edges with 4 Ag and 2 Cd, and corners with 4 Ag (Ag–F–Ag 126 to 172°) and 2 Cd. Through its 6 F, Cd shares edges with 2 Ag, and corners with 2 Ag and 5 Cd (Cd–F–Cd 168 to 179°). That count leaves out K.", "The AgF in the mixture lies 20 meV per atom below a measured form, which is in space group Fm-3m (COD 9008598).", "No lower state came from starting with parallel or opposed spins.", "The band gap is indirect, from the zone-boundary point k = (0.5, 0, 0.5) to Γ. The least direct gap lies at Γ. Here k is in the reciprocal axes of the conventional cell."]}, "run_times": {"relaxation_and_ground_state": ["The learned potential PET-MAD, first guess at the structure, which DFT may not use (12 atoms): 10 s on 4 vCPUs (AMD EPYC).", "r²SCAN single point, 6 runs: from 8 s (12 atoms, 36 k-points, light settings) to 43 s (12 atoms, 200 k-points) on 4 vCPUs (Intel Xeon), summing to 2.1 min.", "r²SCAN relaxation (12 atoms, 48 k-points, 5 steps): 23 s on 4 vCPUs (Intel Xeon).", "r²SCAN single point with band energies, 2 runs (12 atoms, 48 k-points): 10 s (bands at 13 k-points) and 21 s (bands at 69 k-points) on 4 vCPUs (Intel Xeon).", "Together these used 13 vCPU-minutes."]}}